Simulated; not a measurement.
{"formula": "LiScO2", "space_group": "I4_1/amd", "property": "point defect", "of": {"defect": "Mg on Li's site"}, "method": {"name": "HSE06 supercell at one k-point, with the atoms held where r²SCAN left them after a search in PBEsol, and corrected for its size", "program": "VASP 6.6.1, with our DFT code for the band gap and the permittivities, and pydefect 0.10.1 for the correction"}, "notes": ["Charges from +1 to −1 were calculated, in a supercell of 96 atoms whose images lie 10.0 Å apart. There, at one mean-value k-point, away from Γ, VASP relaxed ten defect structures with PBEsol, and then, with r²SCAN, the best at each charge that the defect held. A relaxation stops, often at its first step in the second functional, once it is predicted to gain under 4 meV more in the first or 8 meV in the second, and that gain is counted. One that runs out of steps may have up to 50 meV left. The size correction (after Kumagai and Oba) uses a static permittivity of 17 to 35 by axis.", "Only the nearest neighbours are listed, so longer bonds may be left out.", "The remaining notes are on the crystal's structure and ground state.", "The gap in r²SCAN is typically 20 to 30% too narrow, by our tests."], "caution": "Some of these results are doubtful; see the notes after them.", "structure": {"origin_choice": 2, "cell": {"a": 4.18, "c": 9.277}, "sites": [["Li", "4a", 0, 0.75, 0.125], ["Sc", "4b", 0, 0.25, 0.375], ["O", "8e", 0, 0.25, 0.1461]], "relaxed_in": "r²SCAN", "starting_structure": "a calculated one from the Materials Project"}, "values": {"host_band_gap_eV": 5.75, "stable_charges": [1, 0], "further_charges_may_be_stable": true, "transition_levels": [{"charges": "+1/0", "above_valence_band_eV": null, "below_conduction_band_eV": null}]}, "ground_state": {"method": "r²SCAN", "program": "our DFT code", "energy_above_hull_meV_per_atom": 0, "magnetic_order": "none"}, "notes_on_the_results": {"notes": ["VASP then ran HSE06 on two of the defect's structures and on the perfect cell, with the atoms held. Those are the states that were stable in r²SCAN or might become so, and the hybrid hasn't tested any other charge. The valence-band top is the perfect cell's highest level, moved by r²SCAN's step from its k-point to the true top, and the gap of 5.8 eV is HSE06's by our DFT code.", "As the Fermi level rises through the gap, the defect's charge goes from +1 to 0. (+1/0) isn't settled: at a charge of 0, the study in r²SCAN, with self-interaction taken out, traps its electron, and the hybrid binds it less than that study does, and by under 0.6 eV if at all, on a structure from that study. It isn't known whether the defect can turn negative.", "Counting from the valence-band top, the study from r²SCAN's energies, in the same gap, has (+1/0) at 5.27 eV. That study's energy at a charge of 0 isn't plain r²SCAN's, whose self-interaction tends to spread a carrier. The trapped electron's energy is taken from its orbital, as calculated in the same structure without that carrier.", "At a charge of +1, it has 6 O at 2.05 to 2.43 Å, where Li had 6 O at 2.10 to 2.52 Å.", "With self-interaction taken out, the study in r²SCAN traps an electron 0.49 eV from the conduction-band bottom, at a charge of 0. Methods can differ by half an eV or more on such a carrier, even on one structure.", "At a charge of −1 the extra electrons spread widely from each of the search's usual starting structures that settled in PBEsol, whose conduction band lies too low. So four distorted starting structures were relaxed again at a k-point where that band lies 0.10 eV higher. None gave a settled structure with those electrons localised in the gap. A DX centre isn't ruled out.", "These further numbers aren't settled. A state at a charge of 0 isn't counted, since a carrier is bound less than in r²SCAN with its self-interaction taken out. If it is counted, then by HSE06's own states, at +1 and 0, (+1/0) lies 0.05 eV below the conduction-band bottom.", "No starting structure put a second electron into the first one's distortion, so a state with two may lie lower than any here, which would deepen its level or add one.", "HSE06 often makes so wide a gap too narrow, by a few tenths of an eV or, in the widest, by over 2 eV, so levels may lie further from one edge or both than is given, and one just inside the true gap may be missed.", "The remaining notes are on the crystal's structure and ground state.", "Learned potentials relaxed some other structures of this formula and put them higher, and DFT didn't calculate them, so one may still be lower."], "on_the_method": {"known_error": "Twenty donors' levels were 0.13 eV from measured ones on average, but the eight deeper than 0.1 eV were 0.3 off and the worst 1.2."}}, "run_times": {"this_property": ["Our DFT code, r²SCAN single point (8 atoms, 128 k-points): 4 s on 4 vCPUs (Intel Xeon 6975P-C).", "Our DFT code, HSE06 single point with band energies (8 atoms, 75 k-points, bands at 2 k-points): 14 s on 16 vCPUs (Intel Xeon).", "Our DFT code, r²SCAN single point with band energies (8 atoms, 245 k-points, bands at 4 k-points): 10 s on 4 vCPUs (Intel Xeon).", "Our DFT code, r²SCAN DFPT Γ-point phonons, permittivity and Born charges with their ground state (8 atoms, 128 k-points, further k-points of its own for the field's response): 22 s on 4 vCPUs (AMD EPYC).", "pydefect, finite-size charge corrections, 16 runs: 2 to 5 s each on 4 vCPUs (AMD EPYC), summing to 53 s.", "Its runs, timed or not, include those on the perfect crystal, and the semilocal search for the defect's structures."]}}